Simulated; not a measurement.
{"material": "amorphous Hf₅₆Ta₄₄ oxide", "family": "amorphous high-κ oxides", "design": {"base": "Hf", "second": "Ta", "second_percent": 44, "third": null, "third_percent": 0, "fourth": null, "fourth_percent": 0, "nitrogen": 0}, "nominal_atomic_percent": {"Hf": 17.39, "O": 68.94, "Ta": 13.66}, "method": "One cell of this glass, which learned potentials quenched from the melt and DFT then relaxed. One cell's values scatter about the glass's. Springs kept the hot anions from pairing. So fast a quench leaves more disorder than a real glass has, and the composition may really crystallise or unmix. VASP then calculated the cells in r²SCAN+rVV10 at one k-point, without spin. A cell counts as relaxed if no force is over 0.15 eV/Å. A learned potential proposes how the ions follow a strain or a field, and directions in which it slides are pinned. That can leave one cell's modulus a fifth too high. The moduli are Voigt's averages, an upper bound. Neighbours are counted within 1.32 times the cation's usual distance to its three nearest anions, and their means are over the cations. The mean bond length averages each kind of bond's median. The formation energy is from the elements' crystals and molecules, whose runs had their own cutoff and k-meshes, with no correction. The electrons' responses are plain r²SCAN's. The spectrum is of independent electrons on a finer mesh, with the empty bands raised by HSE06's shift. Tauc's line is fitted where α is 30,000 to 200,000 per cm, and no gap is given where it ends well below the cells' lowest transitions. The index is at 633 nm, from ε∞ in a finite field, with that spectrum's dispersion.", "check_against_measurements": {"summary": "Against measurements on dense films and bulk glasses of oxides and oxynitrides, this method's mean error, and its root-mean-square error in a change, were: density 1% low and 5% (45 cases); Young's modulus 18% low and 21% (29 cases); index 1% high and 3% (34 cases); dielectric constant κ 3% low and 37% (76 cases); Tauc gap 13% low and 23% (31 cases, and 1 with no value). Over amorphous materials of all sorts, they were 1% high and 2% for 50 bond lengths, and 1% high and 13% for 53 coordination numbers. No formation energy or thermal conductivity was compared.", "properties": {"density": {"bar": "met", "least_change_taken_as_resolved": "12%"}, "Young's modulus": {"bar": "missed, with an error in a change of 21% (23% among films), against a bar of 11% and 64% for predicting no change", "least_change_taken_as_resolved": "26%"}, "refractive index": {"bar": "missed, with an error in a change of 4.1% among films, against a bar of 3.5% and 19% for predicting no change", "least_change_taken_as_resolved": "7%"}, "dielectric constant κ": {"bar": "missed, with an error in a change of 37% (45% among films), against a bar of 15% and 90% for predicting no change", "least_change_taken_as_resolved": "57%"}, "Tauc gap": {"bar": "missed, with an error in a change of 23%, against a bar of 9% and 39% for predicting no change", "least_change_taken_as_resolved": "26%"}, "mean bond length": {"bar": "missed, with an error in a change of 2.7% among films, against a bar of 2% and 22% for predicting no change", "least_change_taken_as_resolved": "4%"}, "mean coordination number": {"bar": "missed, with an error in a change of 13% (15% among films), against a bar of 10% and 69% for predicting no change", "least_change_taken_as_resolved": "17%"}}}, "atoms_in_the_cell": {"Hf": 18, "O": 71, "Ta": 14}, "density_g_per_cm3": 8.605, "youngs_modulus_gpa": 116.745, "mean_coordination": 6.219, "mean_bond_length_angstrom": 2.067, "formation_energy_ev_per_atom": -3.373, "bulk_modulus_gpa": 90.615, "shear_modulus_gpa": 45.416, "failures": [], "structure_from_the_learned_potential": {"cubic_cell_side_angstrom": 11.066, "positions_angstrom": {"Hf": [[7.424, 0.739, 10.314], [10.778, 10.91, 3.898], [4.57, 8.518, 5.854], [7.33, 4.619, 2.768], [10.709, 4.444, 8.19], [2.019, 1.5, 2.161], [8.395, 2.157, 6.975], [3.056, 5.418, 7.593], [8.28, 9.639, 2.448], [5.948, 6.876, 8.511], [4.54, 10.324, 9.267], [1.137, 4.763, 2.426], [9.646, 7.545, 8.492], [7.282, 8.361, 10.943], [0.32, 2.671, 5.407], [3.246, 0.195, 4.73], [5.107, 2.929, 8.782], [9.881, 2.351, 1.619]], "O": [[4.236, 3.912, 6.888], [4.823, 9.955, 4.424], [2.687, 10.147, 10.005], [8.157, 2.636, 2.816], [2.596, 9.389, 5.617], [3.144, 1.854, 0.461], [1.885, 7.64, 10.588], [8.744, 0.728, 8.503], [8.332, 5.763, 4.125], [6.348, 8.761, 1.939], [0.152, 1.832, 3.266], [1.676, 10.859, 3.385], [5.498, 10.988, 0.295], [6.472, 8.75, 6.738], [6.73, 4.847, 6.133], [0.631, 1.77, 0.67], [9.273, 0.473, 2.506], [8.048, 10.246, 0.464], [10.64, 2.262, 7.455], [2.089, 6.876, 6.518], [2.342, 3.251, 2.872], [0.163, 10.392, 5.796], [6.562, 10.742, 8.829], [6.166, 4.832, 8.981], [1.435, 1.438, 9.123], [9.342, 3.973, 6.322], [0.697, 9.601, 0.811], [1.809, 4.469, 0.424], [7.843, 6.682, 7.544], [0.064, 4.437, 4.333], [4.683, 6.696, 6.944], [10.423, 4.177, 1.819], [6.397, 2.524, 7.315], [3.912, 9.022, 1.823], [0.586, 6.676, 1.818], [3.973, 6.279, 9.274], [6.263, 6.13, 1.996], [2.068, 5.923, 3.921], [9.216, 1.647, 10.845], [10.833, 10.704, 9.557], [3.899, 0.725, 2.771], [7.315, 6.495, 10.277], [10.413, 8.013, 10.376], [4.154, 9.52, 7.564], [10.293, 6.205, 6.903], [7.585, 0.328, 6.197], [8.616, 10.204, 4.351], [6.615, 2.587, 10.155], [9.673, 1.461, 5.141], [7.339, 2.52, 5.135], [7.921, 4.284, 0.749], [4.602, 1.663, 5.217], [4.586, 7.266, 4.089], [1.245, 4.354, 6.607], [5.72, 4.001, 3.797], [9.335, 8.98, 7.001], [8.755, 3.378, 8.73], [4.3, 1.19, 8.925], [8.14, 8.789, 9.156], [9.51, 5.608, 9.403], [3.289, 3.827, 9.372], [10.309, 9.179, 2.811], [1.865, 1.547, 5.447], [5.539, 8.408, 9.888], [1.409, 5.534, 8.945], [0.611, 8.517, 8.175], [3.635, 6.302, 1.157], [0.151, 7.706, 4.984], [6.724, 0.137, 2.899], [8.728, 7.848, 1.392], [0.081, 3.33, 9.834]], "Ta": [[7.761, 9.927, 7.397], [4.819, 7.298, 2.29], [0.881, 5.93, 5.29], [5.065, 10.483, 2.059], [1.047, 9.367, 10.025], [2.614, 5.991, 10.572], [5.511, 3.229, 5.538], [7.974, 1.039, 4.098], [7.825, 4.583, 9.996], [10.674, 8.074, 1.244], [2.023, 2.709, 10.36], [8.364, 5.578, 6.005], [0.922, 8.812, 6.293], [10.522, 1.482, 9.302]]}}, "structure_relaxed_by_dft": {"cubic_cell_side_angstrom": 10.992, "positions_angstrom": {"Hf": [[7.422, 0.723, 10.265], [10.754, 10.814, 3.981], [4.721, 8.241, 5.653], [7.25, 4.572, 2.685], [10.586, 4.476, 8.102], [2.059, 1.513, 2.219], [8.336, 2.119, 6.935], [3.074, 5.355, 7.535], [8.281, 9.541, 2.51], [5.814, 6.973, 8.64], [4.661, 10.176, 9.428], [1.157, 4.776, 2.439], [9.377, 7.573, 8.371], [7.332, 8.231, 0.007], [0.349, 2.703, 5.36], [3.265, 0.196, 4.797], [5.039, 2.851, 8.717], [9.842, 2.332, 1.653]], "O": [[4.146, 3.792, 6.81], [4.663, 9.769, 4.157], [2.686, 9.66, 9.297], [8.091, 2.616, 2.795], [2.967, 9.46, 6.057], [3.172, 1.814, 0.497], [1.355, 7.489, 10.703], [8.682, 0.81, 8.495], [8.197, 5.751, 4.024], [6.34, 8.672, 1.996], [0.191, 1.815, 3.316], [1.737, 10.756, 3.437], [5.476, 10.906, 0.308], [6.651, 8.649, 5.689], [6.583, 4.835, 6.015], [0.681, 1.828, 0.719], [9.251, 0.49, 2.548], [8.045, 10.143, 0.488], [10.597, 2.312, 7.366], [2.097, 6.88, 6.522], [2.357, 3.275, 2.922], [0.366, 10.357, 5.887], [6.509, 10.797, 8.748], [6.008, 4.794, 8.93], [1.442, 1.403, 9.074], [9.176, 4.007, 6.325], [0.772, 9.663, 0.689], [1.776, 4.444, 0.415], [7.617, 6.706, 7.414], [0.015, 4.488, 4.312], [4.664, 6.556, 6.883], [10.376, 4.161, 1.842], [6.362, 2.548, 7.274], [3.868, 8.964, 1.698], [0.501, 6.677, 2.029], [3.81, 6.408, 9.227], [6.187, 6.045, 1.806], [2.105, 5.891, 3.962], [9.194, 1.643, 10.818], [10.738, 10.676, 9.374], [3.927, 0.798, 2.807], [7.218, 6.401, 10.212], [9.999, 8.179, 10.28], [5.252, 8.946, 7.726], [10.13, 6.256, 6.753], [7.416, 0.326, 6.142], [8.716, 10.132, 4.385], [6.568, 2.57, 10.079], [9.627, 1.452, 5.171], [7.321, 2.541, 5.094], [7.902, 4.22, 0.718], [4.701, 1.518, 5.252], [4.572, 7.083, 3.961], [1.218, 4.397, 6.542], [5.634, 3.916, 3.698], [9.043, 9.075, 7.023], [8.759, 3.326, 8.714], [4.225, 1.086, 8.95], [7.627, 8.564, 8.987], [9.352, 5.619, 9.238], [3.256, 3.851, 9.293], [10.356, 9.197, 2.72], [1.922, 1.614, 5.42], [5.409, 8.305, 10.299], [1.34, 5.541, 8.844], [0.432, 8.368, 8.105], [3.47, 6.293, 1.125], [0.349, 7.857, 4.977], [6.72, 0.068, 2.954], [8.749, 7.75, 1.508], [0.124, 3.355, 9.733]], "Ta": [[7.296, 9.694, 7.153], [4.771, 7.235, 2.145], [0.837, 5.976, 5.256], [5.01, 10.38, 2.166], [0.946, 9.33, 9.833], [2.416, 5.989, 10.468], [5.484, 3.205, 5.469], [7.949, 1.031, 4.097], [7.689, 4.505, 9.893], [10.693, 8.067, 1.186], [2.035, 2.658, 10.308], [8.213, 5.606, 5.914], [1.169, 8.787, 6.386], [10.414, 1.56, 9.212]]}}, "run_times": ["melt and quench on the learned potential PET-MAD-S 1.6, 5 runs (100 to 103 atoms): 4,018 to 9,391 s each on 4 vCPUs (AMD EPYC, Intel Xeon).", "r²SCAN+rVV10 relaxation in VASP, 6 runs (100 to 103 atoms): 457 to 1,169 s each on 16 vCPUs (AMD EPYC, Intel Xeon).", "r²SCAN response to a field in VASP, 4 runs (100 to 103 atoms): 1,291 to 4,240 s each on 16 vCPUs (AMD EPYC, Intel Xeon).", "r²SCAN+rVV10 force constants in VASP, 4 runs (100 to 103 atoms): 570 to 1,103 s each on 16 vCPUs (AMD EPYC, Intel Xeon).", "r²SCAN+rVV10 elastic constants in VASP, 6 runs (100 to 103 atoms): 937 to 2,119 s each on 16 vCPUs (AMD EPYC, Intel Xeon).", "HSE06 levels in VASP, 4 runs (100 to 103 atoms): 231 to 431 s each on 16 vCPUs (AMD EPYC, Intel Xeon).", "r²SCAN optical spectrum in VASP, 4 runs (100 to 103 atoms): 544 to 1,282 s each on 16 vCPUs (AMD EPYC, Intel Xeon).", "melt and quench on the learned potential PET-MAD-S 1.6 (with VASP's single points, to correct its pressure) (103 atoms): 4,608 s on 4 vCPUs (Intel Xeon)."]}